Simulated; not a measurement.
{"material": "amorphous Ta₈₄W₁₆ oxide", "nominal_atomic_percent": {"O": 72.07, "Ta": 23.46, "W": 4.47}, "how_its_cells_were_made": "The learned potential PET-MAD-S 1.6 cooled 6 melts of about 102 atoms (starting temperature 4000 to 4400 K) at 88 to 98 K/ps, with its pressure corrected to DFT's, to 45% of their starting temperature, and then to 300 K in a few ps. VASP, in r²SCAN+rVV10 without spin, then relaxed each glass's atoms and volume at 0 K. Springs kept the hot anions from pairing. So fast a quench leaves more disorder than a real glass has, and the composition may really crystallise or unmix.", "cell": "Number 3 of 6. One cell's values scatter about the glass's.", "atoms_in_the_cell": {"O": 75, "Ta": 24, "W": 5}, "structure": {"method": "A learned potential's quench, last relaxed in r²SCAN+rVV10 by our DFT code.", "cubic_cell_side_angstrom": 11.648, "positions_angstrom": {"O": [[7.86, 3.25, 9.05], [1.41, 9.34, 3.99], [6.3, 0.03, 3.81], [7.69, 6.98, 0.64], [11.46, 7.09, 11.15], [9.66, 4.37, 3.54], [7.11, 4.48, 2.23], [7.74, 10.46, 10.96], [1.16, 2.89, 0.59], [9.44, 9.7, 8.12], [10.69, 9.62, 4.41], [5.39, 8.0, 11.01], [5.32, 2.37, 2.72], [9.96, 0.63, 4.19], [0.54, 6.31, 8.61], [4.17, 8.15, 1.57], [1.38, 8.49, 1.72], [2.5, 7.96, 10.47], [8.92, 3.43, 0.02], [3.85, 11.01, 9.19], [8.98, 8.24, 10.51], [11.34, 10.3, 10.7], [0.86, 4.64, 2.72], [10.08, 8.34, 1.36], [9.05, 1.8, 7.19], [8.48, 11.36, 2.3], [7.83, 7.62, 8.16], [2.17, 3.0, 4.15], [4.81, 5.72, 6.41], [5.74, 0.99, 10.01], [1.14, 0.99, 10.15], [6.15, 1.53, 7.51], [5.69, 3.41, 0.18], [6.09, 7.17, 3.01], [11.11, 7.16, 3.43], [4.83, 10.9, 6.82], [7.51, 2.34, 5.15], [2.9, 1.41, 2.18], [0.14, 1.99, 2.63], [1.52, 4.98, 10.93], [11.1, 2.92, 10.17], [9.37, 5.68, 10.35], [10.25, 0.91, 0.37], [11.37, 5.27, 5.61], [6.02, 9.49, 8.97], [11.33, 10.79, 2.11], [7.63, 11.22, 8.48], [1.59, 9.72, 6.65], [5.54, 6.56, 8.73], [0.75, 2.81, 6.4], [3.28, 2.48, 10.58], [1.75, 3.77, 8.64], [2.08, 5.42, 6.7], [2.4, 0.6, 7.21], [3.64, 8.62, 7.96], [5.61, 0.17, 1.22], [10.01, 0.53, 9.14], [3.16, 6.06, 9.15], [4.86, 4.95, 3.73], [3.53, 3.12, 6.62], [1.24, 0.43, 4.77], [6.64, 9.19, 1.62], [3.61, 7.7, 4.2], [3.67, 10.54, 2.86], [11.02, 11.32, 6.68], [9.81, 5.6, 1.3], [10.42, 4.3, 8.14], [3.87, 1.04, 4.72], [6.53, 7.35, 5.65], [8.77, 2.12, 2.51], [3.27, 3.98, 1.73], [7.41, 4.72, 6.89], [4.93, 3.88, 8.81], [8.2, 11.33, 5.78], [5.19, 5.81, 0.95]], "Ta": [[5.06, 2.72, 10.26], [0.49, 10.51, 5.35], [8.77, 3.91, 1.85], [9.46, 3.9, 9.84], [7.48, 2.75, 7.11], [5.72, 11.43, 8.51], [6.72, 6.42, 7.27], [1.38, 2.95, 10.38], [8.0, 0.77, 4.24], [11.42, 8.96, 2.74], [3.59, 4.77, 7.56], [5.12, 6.64, 4.49], [4.62, 0.58, 3.04], [2.39, 1.84, 5.73], [3.15, 10.52, 7.53], [10.42, 0.77, 2.37], [4.2, 7.71, 9.45], [0.42, 4.44, 7.2], [11.2, 5.36, 3.76], [7.98, 9.29, 9.25], [7.16, 10.83, 1.04], [9.32, 11.49, 7.35], [2.94, 8.84, 2.76], [5.16, 4.07, 2.01]], "W": [[1.28, 6.57, 10.17], [1.87, 2.89, 2.34], [11.11, 0.33, 10.52], [9.6, 7.06, 0.14], [5.93, 7.44, 1.05]]}}, "density": {"method": "The volume that VASP's r²SCAN+rVV10 gave after the learned potential's quench.", "known_error": "It was 4% from the measured density (root mean square) in 45 oxide glasses and dense films.", "g_per_cm3": 6.79}, "thermal_conductivity": {"method": "Calculated by the harmonic theory of Allen and Feldman, in r²SCAN+rVV10 without spin, by our plane-wave PAW DFT code. That relaxed the cell's atoms again at its volume, to 0.003 eV/Å, and found its force constants by perturbation theory, at 500 eV and Γ. They were interpolated to 4×4×4 wavevectors, with the long-ranged forces of the Born charges. A mode's diffusivity sums its couplings to the others by the heat flux, and we gave that sum's delta function a Gaussian's standard deviation of 1 meV, which is four spacings of the lower half of the modes. The modes have Bose–Einstein statistics, and the structure is frozen at every temperature. Anharmonicity, the long free paths of sound waves, any electrons' heat and a film's interfaces are left out.", "known_error": "It usually reads low, and it failed its check on films. For about 55 bulk oxide glasses at room temperature, it gave a median 0.8 of the measured value, and 0.65 to 1.1 for eight in ten. About a quarter of those were measured as diffusivities, which we multiplied by our own heat capacities. For 19 oxide and nitride films the median was 0.8 too, but that range was 0.5 to 1.6, and it predicted the changes between one laboratory's films no better than assuming none. In–Zn and In–Ga–Zn oxides read 0.45 to 0.75, and no oxide of Hf or Zr could be checked. Other temperatures are nearly unchecked, and the cold values can be much lower still, as Si₃N₄'s was at 100 K.", "cautions": ["Some of these results are doubtful; see the notes after them."], "at_300_k_w_per_m_k": 0.605, "along_x_y_and_z_at_300_k_w_per_m_k": [0.604, 0.637, 0.574], "by_temperature_w_per_m_k": {"100 K": 0.34, "150 K": 0.442, "200 K": 0.513, "250 K": 0.565, "300 K": 0.605, "400 K": 0.658, "500 K": 0.69, "600 K": 0.71}, "notes_on_the_results": {"cautions": ["In this cell, some interpolated modes away from Γ are imaginary, and are left out."]}}, "dielectric_response": {"method": "Perturbation theory in r²SCAN+rVV10 by our DFT code, on a shifted 2×2×2 mesh, with the ions' part from the harmonic modes at Γ. One soft mode can dominate that part in a cell.", "known_error": "These weren't themselves checked against measurements. In 356 oxide cells both constants were a median 2% above those of a method in VASP, whose static constant erred by about 25% against measured oxides. That one was 1.6 to 1.8 times too high for five of nine films with much La or Zr, and only 0.4 to 0.6 of the four highest measured constants, those of Nb₂O₅, SrTa₂O₆, LaLuO₃ and a bismuth borate.", "electronic_dielectric_constant": 4.1, "static_dielectric_constant": 26.2, "mean_born_charges_e": {"O": -2.49, "Ta": 6.31, "W": 7.11}}, "run_times": ["r²SCAN+rVV10 relaxation, perturbation theory with a field and Allen–Feldman sums in our DFT code (104 atoms): 651 s on 16 vCPUs (AMD EPYC)."]}